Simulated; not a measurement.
{"formula": "RbZn(HSeO3)2Br", "space_group": "P2/c", "property": "Seebeck coefficient against doping and temperature", "of": {"carriers": "electrons"}, "method": {"name": "Boltzmann equation at a constant relaxation time, on HSE06's bands with spin–orbit coupling, as our own script fitted them to its levels and r²SCAN's", "program": "The DFT code and BoltzTraP2 26.3.1", "known_error": "In our only tests with gaps over 1 eV in r²SCAN, on three oxides and TiCoSb, whose gaps reach 2.2 eV, it fell short of all 14 measured coefficients, typically by a third. Our checks add no k-points between the lines that a note describes, so a value can occasionally be off by several times what they show, above all where many bands cross near an edge, as in a supercell."}, "notes": ["Each mass is that of one parabolic band with as many electrons and the same conductivity or Seebeck coefficient.", "The values without an axis are for grains of all orientations side by side. In so low a symmetry the axes are the conductivity's principal ones, which are found anew at each doping and temperature.", "While one sign of carrier conducts, the coefficient depends on how the relaxation time changes with energy, and not on its length. The second set of values has scattering in proportion to the density of states, which in doped crystals missed measurements by more, nearly always falling short, and sometimes had the wrong sign.", "The highest power factor is sought among the dopings of 10¹⁷ to 10²¹ per cm³ that give the coefficient the carriers' own sign, and leave the Fermi level within 0.5 eV of the gap.", "Doping only moves the Fermi level in the static crystal's bands, which is crude at 10²¹ per cm³. Phonon drag and polarons are left out, and whether the crystal can be so doped or so heated isn't calculated.", "The remaining notes are on the crystal's structure and ground state.", "The gap in r²SCAN is typically 20 to 30% too narrow, by our tests."], "structure": {"cell": {"a": 6.489, "b": 6.264, "c": 10.732, "beta": 103.35}, "sites": [["Rb", "2e", 0, 0.167, 0.25], ["Zn", "2f", 0.5, 0.5521, 0.25], ["H", "4g", 0.0667, 0.3421, 0.59], ["Se", "4g", 0.295, 0.3157, 0.9869], ["Br", "2f", 0.5, 0.9436, 0.25], ["O", "4g", 0.035, 0.2203, 0.9239], ["O", "4g", 0.2464, 0.4534, 0.1145], ["O", "4g", 0.3133, 0.4879, 0.3827]], "relaxed_in": "r²SCAN", "starting_structure": "a calculated one from the Materials Project"}, "values": {"net_doping_per_cm3": [1e+18, 1e+19, 1e+20, 1e+21], "seebeck_coefficient_microvolt_per_K": {"300 K": [-509, -313, -138, -52], "600 K": [-616, -418, -230, -96], "900 K": [-687, -489, -296, -132]}, "seebeck_coefficient_with_scattering_by_density_of_states_microvolt_per_K": {"300 K": [-455, -261, -90, 30], "600 K": [-542, -344, -153, 2], "900 K": [-601, -403, -208, -38]}, "seebeck_coefficient_by_axis_microvolt_per_K": {"best conducting": {"300 K": [-516, -320, -142, -54], "600 K": [-620, -423, -234, -102], "900 K": [-693, -495, -302, -140]}, "second": {"300 K": [-502, -306, -130, -56], "600 K": [-604, -407, -219, -95], "900 K": [-677, -479, -287, -125]}, "third": {"300 K": [-508, -313, -140, -42], "600 K": [-623, -426, -239, -88], "900 K": [-689, -491, -297, -128]}}, "conductivity_over_relaxation_time_1e18_per_ohm_m_s": {"300 K": [0.024, 0.24, 2.3, 14], "600 K": [0.02, 0.2, 1.9, 12], "900 K": [0.015, 0.14, 1.4, 10]}, "conductivity_over_relaxation_time_by_axis_1e18_per_ohm_m_s": {"best conducting": {"300 K": [0.027, 0.27, 2.7, 17], "600 K": [0.023, 0.23, 2.2, 15], "900 K": [0.018, 0.18, 1.7, 13]}, "second": {"300 K": [0.025, 0.25, 2.3, 14], "600 K": [0.019, 0.19, 1.8, 11], "900 K": [0.013, 0.13, 1.3, 9.0]}, "third": {"300 K": [0.02, 0.19, 1.8, 12], "600 K": [0.016, 0.16, 1.6, 10], "900 K": [0.012, 0.12, 1.2, 8.8]}}, "fermi_level_above_the_conduction_band_bottom_eV": {"300 K": [-0.09, -0.02, 0.06, 0.22], "600 K": [-0.24, -0.12, 0.01, 0.19], "900 K": [-0.43, -0.25, -0.06, 0.15]}, "conductivity_mass_in_electron_masses": {"300 K": [1.2, 1.2, 1.2, 2.0], "600 K": [1.4, 1.4, 1.5, 2.3], "900 K": [1.9, 1.9, 2.0, 2.8]}, "seebeck_mass_in_electron_masses": {"300 K": [1.1, 1.1, 1.2, 1.7], "600 K": [1.3, 1.3, 1.3, 1.7], "900 K": [1.5, 1.5, 1.5, 1.7]}, "highest_power_factor_over_relaxation_time_1e10_W_per_m_K2_s": {"300 K": 4.3, "600 K": 12, "900 K": 18}, "doping_at_that_power_factor_per_cm3": {"300 K": 1e+20, "600 K": 4e+20, "900 K": 6e+20}, "seebeck_coefficient_at_that_power_factor_microvolt_per_K": {"300 K": -130, "600 K": -136, "900 K": -163}, "gap_of_these_bands_eV": 5.53}, "ground_state": {"method": "r²SCAN", "program": "dft", "energy_above_hull_meV_per_atom": 0, "magnetic_order": "none"}, "notes_on_the_results": {"notes": ["The bands are r²SCAN's, corrected by a fit to HSE06's own levels at 48 k-points. Near the edges the fit misses a point that is left out of it by about 9 meV, on average.", "The bands have a gap of 5.53 eV, against a gap of 4.66 eV in r²SCAN with spin–orbit coupling.", "Within 0.3 eV of their bottom, the conduction bands have minima at Γ (one valley) and at a point near k = (0.18, 0, 0) (2 valleys, 0.17 eV higher). Here k is in the reciprocal axes of the conventional cell. Valleys with a barrier of under 15 meV between them count as one. Where two bands cross, the interpolation can make the crossing look like a valley.", "The sums count the calculated bands' states within 1.2 eV of the band edges, with BoltzTraP2's limit on the Fermi function's argument (fd._FD_XMAX) set to 60. For the second set, our script finds the mean squared velocity at each energy in bins of 0.005 meV, on up to eight randomly shifted k-meshes.", "BoltzTraP2 interpolated the bands from 361 k-points that symmetry leaves distinct, and misses further points near the edges by about 2 meV. The crystal's lattice planes lie up to 10.4 Å apart, so each k-point near a band edge was put on a line of 12 across the zone, at right angles to those planes. As a check, the sums were repeated with lines of half as many, and with a Fourier series that is smoother from one line to the next, each time with other random shifts. That changes the given tables of Seebeck coefficients and conductivities by 5% or less, with a coefficient's size taken as at least 86 μV/K and at most 500."]}, "run_times": {"this_property": ["r²SCAN+SOC single point with band energies, 5 runs (26 atoms, 24 k-points): from 21 s (bands at 6 k-points) to 48 s (bands at 54 k-points) on 16 vCPUs, summing to 3.2 min.", "Gaussian-process model of a hybrid's correction to the bands, 4 runs: 1 to 2 s each on 4 vCPUs (AMD EPYC), summing to 7 s.", "HSE06+SOC single point with band energies, 6 runs (26 atoms, 12 k-points, light settings): from 61 s to 2.1 min (both of those: bands at 6 k-points) on 32 vCPUs, summing to 8.9 min.", "r²SCAN+SOC single point with band energies, 3 runs (26 atoms, 24 k-points): from 91 s (bands at 76 k-points) to 4.5 min (bands at 75 k-points) on 16 vCPUs (Intel Xeon), summing to 8.5 min.", "BoltzTraP2, band interpolation and Boltzmann transport, 3 runs (26 atoms, 18 bands): from 23 s (184 irreducible k-points) to 25 s (361 irreducible k-points) on 4 vCPUs (Intel Xeon), summing to 72 s.", "BoltzTraP2, band interpolation and search for valleys (26 atoms, 18 bands, 141 irreducible k-points): 1 s on 4 vCPUs (Intel Xeon).", "Together these used 7.9 vCPU-hours."]}}